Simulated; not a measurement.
{"formula": "Ta12O29(AsO4)", "space_group": "C2", "property": "relaxed structure and formation energy", "method": {"name": "r²SCAN", "program": "dft", "known_error": "On oxides and halides in our tests, it missed measured formation enthalpies by 0.07 eV per atom and volumes by 1% on average. Its competing phases and elements may have used any of our builds. Put on one zero, their energies agreed within 0.13 meV per atom in nine of ten, but about one magnetic run in fifty ended in another state."}, "notes": ["A learned potential took the relaxation's first steps, and DFT finished it. No distortion of lower symmetry was looked for, except any that an order of spins or orbitals brings, so the crystal may be unstable against one.", "The values with spin–orbit coupling rest on a further run, with no atom moved and the spins started along c. All the others leave it out.", "The hull is built from a list of measured and predicted phases of these elements, in the same method. Most of those were relaxed by a learned potential and then loosely by DFT, which in a few left the potential's cell as it was.", "In our tests the cohesive energies of 22 transition metals missed by 0.4 eV per atom on average, and a compound carries its elements' errors in proportion.", "The states at the Fermi level are averaged over about 0.1 eV.", "A label such as Ta1 counts that element's sites, in the structure's order.", "The formation energy is relative to bcc Ta, black As (not its usual form) and O₂ molecules.", "Our list of phases has no other structure of this formula, so none was compared.", "Without a U, r²SCAN can turn an insulating oxide or halide with moments into a metal.", "r²SCAN can give a metal moments that are too large, or that the real one lacks, and can choose the wrong order."], "caution": "Some of these results are doubtful; see the notes after them.", "values": {"formation_energy_eV_per_atom": -2.913, "energy_above_hull_meV_per_atom": 25, "cohesive_energy_eV_per_atom": 7.09, "band_gap_eV": 0.0, "states_at_fermi_level_per_eV_per_atom": 0.17, "unenhanced_sommerfeld_coefficient_mJ_per_K2_per_mol_of_atoms": 0.4, "density_g_per_cm3": 7.32, "volume_Å3_per_atom": 13.67, "magnetic_order": "ferromagnetic", "kind_of_order_is_decided_in_this_method": false, "net_moment_μB_per_formula_unit": 0.96, "formation_energy_with_spin_orbit_eV_per_atom": -2.908, "band_gap_with_spin_orbit_eV": 0.0, "states_at_fermi_level_with_spin_orbit_per_eV_per_atom": 0.17, "dimensions_of_bonding": 3, "is_polar": true, "nearest_neighbours_Å": {"As–O": 1.68, "Ta–O": 1.81}, "neighbours": {"Ta1, Ta3, Ta4 and Ta6": "6 O at 1.81 to 2.27 Å [TaO₆ octahedron, uneven bonds, angles 74 to 106°]", "Ta2": "6 O at 1.92 to 2.00 Å [TaO₆ octahedron]", "Ta5": "6 O (5 at 1.83 to 1.99 and 1 at 2.25 Å) [TaO₆ octahedron, uneven bonds, angles 75 to 106°]", "As": "4 O (2 at 1.68 and 2 at 1.69 Å) [AsO₄ tetrahedron, angles 107 to 115°]", "O1, O2, O7, O9, O11, O12, O13, O14 and O15": "2 Ta at 1.83 to 2.03 Å (172 to 180° apart)", "O3 and O6": "1 As at 1.68 to 1.69 Å and 1 Ta at 2.03 to 2.04 Å (As–O–Ta 136°)", "O4": "2 Ta at 1.81 and 2.05 Å (176° apart)", "O5, O16 and O17": "3 Ta (2 at 1.98 to 1.99 and 1 at 2.25 to 2.27 Å, the nearest two 149 to 150° apart)", "O8 and O10": "3 Ta at 1.97 to 2.24 Å"}, "shortest_distances_of_other_pairs_Å": {"Ta–Ta": 3.36}, "lowest_mixture_of_other_formulas": [{"formula": "Ta9O21(AsO4)", "space_group": "I-4", "share_of_atoms": 0.761, "formation_energy_eV_per_atom": -2.934, "structure_is_by_analogy": true}, {"formula": "Ta2O5", "space_group": "C2/c", "share_of_atoms": 0.228, "formation_energy_eV_per_atom": -3.09, "structure_is_by_analogy": true}, {"formula": "O2", "space_group": "C2/m", "share_of_atoms": 0.011, "formation_energy_eV_per_atom": -0.028, "structure_is_from": "the Materials Project"}], "energy_above_that_mixture_meV_per_atom": 25}, "structure": {"cell": {"a": 22.205, "b": 3.842, "c": 17.675, "beta": 123.46}, "sites": [["Ta", "4c", 0.0401, 0.0031, 0.2899], ["Ta", "4c", 0.0844, 0.0053, 0.6238], ["Ta", "4c", 0.1271, 0.0065, 0.9565], ["Ta", "4c", 0.1261, 0.5083, 0.2212], ["Ta", "4c", 0.2072, 1, 0.5346], ["Ta", "4c", 0.2504, 0.0114, 0.8685], ["As", "2a", 0, 0.2583, 0], ["O", "2b", 0, 0.0055, 0.5], ["O", "4c", 0.0228, 0.0044, 0.6733], ["O", "4c", 0.0324, 0.4927, 0.0953], ["O", "4c", 0.0464, 0.0038, 0.8424], ["O", "4c", 0.052, 0.5026, 0.2712], ["O", "4c", 0.0696, 0.0223, 0.0144], ["O", "4c", 0.083, 0.5052, 0.6216], ["O", "4c", 0.1061, 1.0013, 0.2293], ["O", "4c", 0.1251, 0.9995, 0.4074], ["O", "4c", 0.1487, 0.5136, 0.9916], ["O", "4c", 0.1491, 0.0034, 0.5784], ["O", "4c", 0.1722, 0.0073, 0.7505], ["O", "4c", 0.1815, 0.5126, 0.174], ["O", "4c", 0.194, 0.0189, 0.9199], ["O", "4c", 0.2044, 0.495, 0.3446], ["O", "4c", 0.223, 0.4991, 0.5211], ["O", "4c", 0.2251, 0.0127, 0.1014]], "relaxed_in": "r²SCAN", "before_relaxation": {"source": "a guess, made by putting other elements into another crystal's structure, and relaxing or resizing it with learned potentials", "space_group": "C2", "cell": {"a": 22.266, "b": 3.829, "c": 17.716, "beta": 123.45}, "sites": [["Ta", "4c", 0.0406, 0, 0.2908], ["Ta", "4c", 0.0822, 0.0051, 0.6206], ["Ta", "4c", 0.127, 0.0046, 0.9558], ["Ta", "4c", 0.1267, 0.5065, 0.2217], ["Ta", "4c", 0.2072, 0.9971, 0.5348], ["Ta", "4c", 0.2493, 0.0107, 0.8671], ["As", "2a", 0, 0.2559, 0], ["O", "2b", 0, 0.0074, 0.5], ["O", "4c", 0.0204, 0.0012, 0.6704], ["O", "4c", 0.0334, 0.4907, 0.0954], ["O", "4c", 0.0469, 0.0014, 0.8411], ["O", "4c", 0.0524, 0.5002, 0.271], ["O", "4c", 0.0691, 0.0208, 0.0127], ["O", "4c", 0.0891, 0.5044, 0.6301], ["O", "4c", 0.106, 0.9994, 0.2285], ["O", "4c", 0.1264, 0.9973, 0.4065], ["O", "4c", 0.1477, 0.513, 0.9899], ["O", "4c", 0.1488, 0.0016, 0.5772], ["O", "4c", 0.1721, 0.0075, 0.752], ["O", "4c", 0.1822, 0.513, 0.1751], ["O", "4c", 0.1947, 0.019, 0.921], ["O", "4c", 0.2042, 0.4928, 0.3448], ["O", "4c", 0.223, 0.4968, 0.5212], ["O", "4c", 0.2241, 0.0127, 0.1005]]}}, "notes_on_the_results": {"notes": ["Through their 6 O, Ta1, Ta5 and Ta6 each share edges with 2 Ta, and corners with 5 Ta (Ta–O–Ta 149 to 179°). Through its 6 O, Ta2 shares corners with 6 Ta (Ta–O–Ta 176 to 180°). Through their 6 O, Ta3 and Ta4 each share edges with 2 Ta, and corners with 4 Ta (Ta–O–Ta 149 to 176°) and 1 As. Through its 4 O, As shares corners with 4 Ta.", "The relaxed crystal is itself among the listed phases, one built by analogy with a form of Ta₁₂MoO₃₃.", "The magnetic order is undecided, since the lowest states are too close to rank with confidence.", "Its Fermi level lies about 0.4 eV below a gap of about 2.8 eV, with 1 hole between them for every 46 atoms. A functional without exact exchange, or a high symmetry, can spread out a carrier that the real crystal traps."]}, "run_times": {"relaxation_and_ground_state": ["The learned potential PET-MAD, first guess at the structure, which DFT may not use (46 atoms): 21 s on 4 vCPUs (AMD EPYC).", "r²SCAN single point, 21 runs: from 23 s (46 atoms, 40 k-points, spin-polarised, light settings) to 9.3 min (92 atoms, 150 k-points, spin-polarised) on 16 vCPUs, summing to 34 min.", "r²SCAN relaxation, 2 runs (46 atoms, 80 k-points, 10 steps): 2.0 min and 4.7 min (spin-polarised) on 16 vCPUs (AMD EPYC).", "r²SCAN single point with band energies, 3 runs (46 atoms, 300 k-points, spin-polarised): from 5.0 min (bands at 41 k-points) to 7.1 min (bands at 131 k-points) on 16 vCPUs (AMD EPYC), summing to 19 min.", "r²SCAN single point with density of states (46 atoms, 48 k-points, 384-point k-mesh for the density of states, spin-polarised): 2.4 min on 16 vCPUs (AMD EPYC).", "r²SCAN+SOC single point with density of states (46 atoms, 48 k-points, 384-point k-mesh for the density of states): 6.7 min on 16 vCPUs (AMD EPYC).", "Together these used 18 vCPU-hours."]}}